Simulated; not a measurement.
{"formula": "TbAsS", "space_group": "Pnma", "property": "barrier to an atom's migration", "of": {"atom": "S", "mechanism": "vacancy", "path": "the easiest"}, "method": {"name": "r²SCAN in a supercell, on paths from nudged elastic bands in the learned potential PET-OMat", "program": "Our DFT code, with UPET 0.3.1 and ASE 3.30 for the paths", "known_error": ""}, "notes": ["The barrier is the least energy, above the lowest form of one isolated vacancy, at which the hops that were found join into an endless path. The energy to make the vacancy, its binding to other defects, and zero-point motion are left out.", "The supercell has 96 atoms and repeats every 10.9 Å, with the crystal's lattice held. The vacancy is neutral, since the crystal comes out as a metal. If the real one has a gap, its vacancy may be charged, and have another barrier.", "The potential's own figures and the size corrections come from structures that the learned potential PET-OMat relaxed and DFT didn't. The potential was trained on PBE.", "Each energy has its own size correction, for the strain between the defect and its periodic copies, which the potential finds in a cell of 288 atoms.", "The search follows a limited number of forms and hops, and can miss a lower path.", "Fixed settings of the search for hops, unless a run says otherwise: BFGS relaxes the defect's forms to 0.015 eV/Å or for 150 steps, whichever comes first. Each hop is first relaxed halfway along, in up to 5 of the roomiest ways past the atoms in between. Only hops that may bear on a barrier, and a few more, get a band, by one of those ways. Another way gets one only if its middle lies below that band's top, so a lower way can be missed. A band starts with 5 to 9 images between its ends, and has springs of 1 eV/Å² and the improved tangent. FIRE moves it to 0.3 eV/Å or for 25 steps, and then, with its top image climbing and looser limits for the others, to 0.04 eV/Å or for 80 steps. A band that passes a resting place is split there. A top image that hasn't settled is then moved on its own, by BFGS. A hop is given up if its ends relax to other places, if over 0.12 eV/Å is left on its top image, or if an atom jumps over 2.2 Å between images. In a larger cell BFGS relaxes each form and saddle to 0.01 eV/Å or for 110 steps, with a saddle kept from moving along its unstable mode, or along its band if none is found. It counts as lost there if its fastest atom's distance to one of its 4 nearest neighbours changes by over 0.3 Å. Any band still running 120 minutes into the search is stopped, and so is any relaxation at 180 minutes.", "Fixed settings of the denser bands in PET-OMat: up to 12 hops that still have no saddle, and may decide the easiest path or the barrier that was asked for, get such bands from two starts, and keep the lower. Those have 7 to 35 images between their ends, whatever number the run has set, and springs of 5 eV/Å². FIRE moves them whole for up to 250 steps, and only then do their top images climb, by BFGS. They are given up 220 minutes into the search, and in this potential the search's other two limits on time are 180 minutes longer than usual.", "Fixed settings of DFT's correction of a hop: it takes up to 10 quasi-Newton steps, which start from the potential's force constants and move no atom over 0.2 Å. They end once the next is predicted to change the energy by under 0.02 eV, or 0.06 after the last that is allowed, and that change is added. A saddle whose first forces reach 0.15 eV/Å (rms) is also tested by a step off it, if any step is left.", "The remaining notes are on the crystal's structure and ground state.", "Tb is calculated as trivalent, with its 4f electrons held in the core, so their moment and levels are left out. Its PAW file is pslibrary's, regenerated with an added f projector that was set by agreement with VASP."], "caution": "The crystal's structure or ground state is in some doubt; see the notes after the results.", "structure": {"cell": {"a": 17.026, "b": 3.822, "c": 3.862}, "sites": [["Tb", "4c", 0.1456, 0.25, 0.2336], ["As", "4c", 0.0015, 0.25, 0.7145], ["S", "4c", 0.313, 0.25, 0.2363]], "relaxed_in": "r²SCAN", "starting_structure": "a calculated one from the Open Quantum Materials Database"}, "values": {"barrier_eV": 1.55, "path_crosses_the_crystal": "in the bc plane", "hops_calculated_in_DFT": [{"between": "two S sites", "length_Å": 3.46, "saddle_above_the_lowest_form_eV": 1.55}], "neighbours_of_the_moving_atom": {"at_the_limiting_saddle": "2 Tb at 2.56 Å and 4 S at 3.27 to 3.30 Å", "nearest_other_atom_there": "Tb at 3.48 Å", "nearest_Tb_there_had_they_not_moved": "2.24 Å", "nearest_Tb_when_it_is_on_its_lattice_site": "5 at 2.80 to 2.85 Å"}, "size_correction_in_the_barrier_eV": 0.0, "by_the_learned_potential_alone": {"barrier_eV": 1.61, "energies_along_the_limiting_hop_without_size_correction_eV": [0.0, 0.44, 1.24, 1.61, 1.18, 0.41, 0.0], "limiting_hop_bows_by_Å": 0.0}}, "ground_state": {"method": "r²SCAN", "program": "our DFT code", "energy_above_hull_meV_per_atom": 0, "magnetic_order_without_4f_moments": "none"}, "notes_on_the_results": {"notes": ["On the potential's vacancy and saddle, r²SCAN found forces of 0.11 eV/Å (rms). Relaxing them in r²SCAN moved atoms by up to 0.10 Å. That took 5 steps for the vacancy and 1 step for the saddle.", "Of 3 candidate hops, the potential has a finished band for 1. Those with no finished band include one of 3.82 Å along b, whose roughly relaxed middle lies at 2.74 eV.", "No barrier is given for all three directions, since S's sites don't join up in all three directions by hops of up to 6.3 Å, the longest that the search follows.", "In the supercell the potential has 1.61 eV for the saddle that limits its own easiest path, and on the same structures, with no atom moved, a second potential, MACE-MPA-0, has 1.61 eV.", "The remaining notes are on the crystal's structure and ground state.", "Only estimates put some other structures of this formula higher, so one may still be lower. They rest on stored DFT results in VASP's r²SCAN, shifted by a fit to the scale of our DFT code's r²SCAN. Only the shift depends on structures that a learned potential relaxed.", "The ground state's bands, in r²SCAN, touch or overlap only slightly, and that functional can close a real gap."]}, "run_times": {"this_property": ["The learned potential PET-OMat, relaxations and nudged elastic bands for a vacancy's hops, then single points of the smaller cell in MACE-MPA-0 (95 atoms, at least 1 path, minima and saddles relaxed again with 287 atoms): 72 s on 16 vCPUs (AMD EPYC).", "The learned potential PET-OMat, finite-difference Hessian to precondition DFT's steps, 2 runs (95 atoms): 44 to 45 s each on 4 vCPUs (Intel Xeon).", "Our DFT code, r²SCAN single point, 8 runs (95 atoms, 32 k-points): 2.4 to 6.5 min each on 16 vCPUs (Intel Xeon), summing to 28 min.", "Together these used 7.8 vCPU-hours."]}}